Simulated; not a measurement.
{"film": "amorphous InGaZnO₄ of low density (5.24 g/cm³)", "defect": "one added O", "series": "Added O atoms in amorphous InGaZnO₄ of low density (5.24 g/cm³), from site to site", "method": "Plane-wave PAW DFT in our DFT code, at the one k-point (¼, ¼, ¼) and at the film's own fixed lattice. r²SCAN found the structures, with the middle of a smooth cutoff at 330 eV in the searches and then at 540 eV. HSE06, DD-PBE0 and HISS are single points at those structures, at 510 eV. DD-PBE0 has 1/ε∞ = 0.307 of exact exchange, by the film's calculated ε∞, and HISS is a double range-separated hybrid. An even number of electrons was relaxed without spin, and then tested for a lower magnetic state in r²SCAN, but in the hybrids only at a peroxide's saddles with a narrow gap. \"HSE06, relaxed\" is no single point, but has each structure converged again in HSE06. At each charge DFT relaxed starting structures about the site. Where a first round of those gave a form of the wanted sort, with an even number of electrons, a learned potential proposed more. The lowest form of that sort was taken, which needn't be the lowest in the cell. Where hops were searched, it then settled, step by step, into any lower minimum that it reaches with its charge kept, either over less than 0.2 eV or, if that minimum is no hop away, by a way no higher than its lowest hop. The film wasn't annealed about it. At −2 the added O is an oxide ion like the rest, and is taken to be the one that is left over when all O are matched to the perfect film's sites by the least movement. At 0 two O are bonded, as a peroxide. The first starts lay within about 3.5 Å of the chosen O, and were followed wherever they relaxed to. The charge −1, which has one hole within 4.2 Å of the added O, was searched from their forms. A single hole counts as trapped if two atoms have at least 0.45 of its spin in r²SCAN, by Hirshfeld's moments. r²SCAN tends to spread a hole, and to distort the film too little about it. It may find none where a hybrid would, and the hybrids' single points may bind one too weakly. That, or a missed form, would make the correlation energy U too low. So a hole was also relaxed in HSE06 directly, with the metals pushed back from one O near the defect, and the spin set there. It began from r²SCAN's lowest minimum, or from the form with no hole, and r²SCAN's starts may include its result. In \"HSE06, relaxed\", levels and comparisons between sites take the lower of the two forms, unless that hole went over 4.2 Å away. Where it's over 0.1 eV the lower, those comparisons leave out the other methods' values that involve this charge, as a film's means always do. They leave out those values in every method where HSE06's hole didn't stay at the defect, and r²SCAN's lies over 0.2 eV above one that spread or went elsewhere. A formation energy has the Fermi level at the same method's conduction edge, counts O from ½O₂ at rest, and has Kumagai and Oba's correction for a charge's images. A level (q/q′) is the Fermi level at which those charges' lowest forms tie. Unless they say otherwise, levels are counted from the same method's conduction edge in the perfect cell, with its atoms at rest, so a positive one is in the band. The valence edge is that cell's highest filled level, and a level under it means that the holes would rather be in the band. Two charges' forms may lie at different places, and what is calculated from both then includes the energy of that move. The edges are from a 2×2×2 mesh through Γ. Electrons that spread over more than a quarter of the atoms are the band's, and give no value. Atoms' charges and spins, lengths and harmonic wavenumbers are r²SCAN's, the last with all but the defect's own atoms held. A free energy adds the ideal gases, those atoms' modes and an O₂'s spin states, less the chosen O's three modes for each O of the film that those atoms include or replace, and no other change in the film's vibrations or edges. To see whether the glass itself had relaxed, each of r²SCAN's forms was undone and relaxed, which can miss a gain. A form one hop away wasn't, and may include one. It's the end of a hop that was recorded, and others may end lower. In, Ga and Zn count as bonded to O, F or N within 2.65, 2.35 and 2.5 Å, and to Cl within 0.35 more. Two anions are bonded within 2.1 Å, or 2.3 with Cl. A metal's count of O leaves out an added O₂. Its bond to O is broken or made if it passes that length by 0.15 Å on both sides. Coordinates are in Å from the middle of the defect's anions, or from the O that has most of a lone hole, as are a form's distances to the chosen site and to other forms. The film's change leaves out any atom that is added or taken out, with its bonds.", "film's_making": "The film is modelled by 8 cubic, periodic and stoichiometric cells of 168 atoms, with no surface and no hydrogen of their own. A learned potential cooled each from a melt, at 10 K/ps from 1,900 to 700 K, in a swollen box that it then released, which left it less dense, with wider voids. r²SCAN relaxed the cells to zero pressure, though a cube keeps a shear stress of about 1 GPa, and aged them: it put a vacancy (neutral, and +2) or a proton at each O, or a hydride beside each metal atom, relaxed, undid that and relaxed again, and kept any form that was over 0.04 eV lower with no O–O or metal–metal bond. A wider search can still find lower ones. A sputtered or ALD film isn't made so, and its structure may differ.", "known_errors": "At 30 sites of ten such defects in three compositions, r²SCAN's search was repeated with up to twice the starts and other random shakes. Of their 55 forms, 51 kept their energy within 0.05 eV. The other four differed by 0.3 to 0.5 eV (20 to 35% of r²SCAN's mean gap), two each way, so a search can miss a lower form. In cells four times as large, relaxed again in r²SCAN at the lower cutoff and with no new search, 55 formation energies moved by 0.13 eV, and 39 levels by 0.12 (root mean squares; both about 9% of that gap). Those of charged added O, of two holes and of two trapped electrons moved by up to 0.5. At the same structures, 16 r²SCAN levels differed in VASP by 0.04 eV, and 47 formation energies by 0.08 (root mean squares; 3 and 6% of that gap). From each method's conduction edge, 27 two-electron levels of added O, and of N, F or Cl in an O's place, lay on average 0.60 eV higher in r²SCAN than in the RPA with G₀W₀'s edge, and 0.42 higher in HSE06 (20 and 14% of G₀W₀'s gap). DD-PBE0's and HISS's differed from the RPA's by 2 and 4% of it (root mean squares).", "lab_check": "No energy or level of this defect in an amorphous film was compared with a measurement, so those and their trends with composition are unchecked. We found no sound measured energy of a peroxide of In, Ga or Zn. In crystals, the enthalpies of making Li₂O₂, SrO₂ and BaO₂ from their metals' oxides and O₂ were compared with measured ones, at 298 K and with r²SCAN's harmonic modes. HSE06's were too high by 0.29 eV for each added O (a root mean square; 49% of their size), which misses our bar of 0.2 eV, DD-PBE0's by 49%, HISS's by 41% and r²SCAN's by 27%. HSE06's changes between metals were off by 17% of the measured changes, within our bar of 50%. HSE06's gap of amorphous InGaZnO₄ is 21% under measured ones, and DD-PBE0's and HISS's are 8 to 9% over.", "cell": {"atoms": "In24 Ga24 Zn24 O96", "side_Å": 13.34, "film's_density_g/cm³": 5.24}, "site": "cell 8, site 75, an O that was chosen at random, apart from its cell's others", "cell's_gap_eV": {"r²SCAN": 1.46, "HSE06": 2.59, "DD-PBE0": 3.84, "HISS": 3.47, "HSE06, relaxed": 2.65}, "calculated_static_permittivity_in_the_correction": 10.0, "charges": [{"charge": "0", "starting_structures": "42", "it_is": "a peroxide ion", "bonds": ["O–O at 1.493 Å"], "its_anions": [{"atom": "O", "its_metals_(and_how_many_O_each_has)": "Ga at 1.91 Å (4 O), Ga at 1.95 Å (4 O)", "Bader_charge_e": -0.8}, {"atom": "O", "its_metals_(and_how_many_O_each_has)": "In at 2.17 Å (6 O)", "Bader_charge_e": -0.61}], "from_the_chosen_site_Å": 2.57, "film's_change": {"furthest_move": "O by 0.41 Å", "bonds_broken": "1 In–O"}, "atoms_within_3.5_Å_xyz": "O 0.12 0.09 -0.73; O -0.12 -0.09 0.73; Ga -0.25 1.97 -0.79; Ga 1.84 -0.63 -1.31; In -1.57 -1.65 1.15; O 2.31 -1.73 0.11; O 0.35 2.78 0.73; O -2.05 2.13 -0.38; O -2.49 -1.31 -1.01; O 2.80 1.00 0.69; O -0.51 -3.03 -0.05; Zn -3.12 0.42 -0.29; In -0.86 -2.34 -2.02; O 1.16 -1.80 -2.53; Ga 1.83 2.30 1.67", "its_own_atoms'_wavenumbers_cm⁻¹": [857, 557, 424, 348, 244, 168], "formation_energy_eV": {"r²SCAN": 0.98, "HSE06": 1.18, "DD-PBE0": 1.19, "HISS": 1.19, "HSE06, relaxed": 1.18}, "to_add_for_a_free_energy_eV": {"against": "0.2 bar of O₂"}}, {"charge": "−1", "starting_structures": "16, of which 15 trapped their charge on other atoms", "its_anions": [{"atom": "O", "its_metals_(and_how_many_O_each_has)": "Ga at 2.11 Å (5 O), In at 2.12 Å (6 O)", "Bader_charge_e": -0.81, "spin": 0.79}], "atoms_with_at_least_0.1_of_the_hole's_spin": [{"atom": "O", "its_metals_(and_how_many_O_each_has)": "Ga at 2.11 Å (5 O), In at 2.12 Å (6 O)", "Bader_charge_e": -0.81, "spin": 0.79, "is_the_defect's_own_atom": true}, {"atom": "O", "its_metals_(and_how_many_O_each_has)": "Ga at 1.87 Å (4 O), Ga at 1.89 Å (5 O), In at 2.19 Å (5 O)", "Bader_charge_e": -1.23, "spin": 0.17, "from_the_first_Å": 2.32, "is_the_defect's_own_atom": false}], "from_the_chosen_site_Å": 2.51, "film's_change": {"furthest_move": "O by 0.74 Å", "move_over_0.5_Å": "2 O, 1 In and 1 Zn", "bonds_broken": "3 In–O and 1 Zn–O", "bonds_made": "2 In–O and 1 Ga–O"}, "atoms_within_3.5_Å_xyz": "O 0.00 0.00 0.00; Ga 0.15 1.55 -1.42; In -1.18 -1.70 0.42; O 0.61 -0.10 -2.24; O 0.75 2.59 0.02; O -1.66 1.99 -1.05; Zn -2.79 0.33 -0.97; O -2.11 -1.33 -1.73; O -0.56 -1.65 2.51; O -2.89 -0.46 1.00; O -0.09 -2.98 -0.86; Zn -1.11 2.96 0.71; Ga 2.24 2.21 0.94; O 2.75 -1.74 -0.67; Ga 2.36 -0.77 -2.23; O 3.27 0.94 -0.02; In -0.28 -2.03 -2.74", "formation_energy_eV": {"r²SCAN": 0.43, "HSE06": 0.55, "DD-PBE0": 0.02, "HISS": 0.14, "HSE06, relaxed": 0.51}, "of_which_the_images'_correction_in_r²SCAN_eV": 0.12, "the_hole_as_it_relaxed_in_HSE06_directly,_with_that_method's_lengths_and_spins": {"its_anions": [{"atom": "O", "its_metals_(and_how_many_O_each_has)": "Ga at 1.90 Å (4 O), In at 2.18 Å (6 O)", "spin": 0.83}], "atoms_with_at_least_0.1_of_the_hole's_spin": [{"atom": "O", "its_metals_(and_how_many_O_each_has)": "Ga at 1.90 Å (4 O), In at 2.18 Å (6 O)", "spin": 0.83, "is_the_defect's_own_atom": true}], "from_the_chosen_site_Å": 3.01, "from_the_other_charges'_forms_Å": {"0": 1.6, "−2": 1.1}, "film's_change": {"furthest_move": "Ga by 1.32 Å", "move_over_0.5_Å": "1 Ga, 7 O, 3 Zn and 1 In", "bonds_broken": "3 In–O, 1 Ga–O and 2 Zn–O", "bonds_made": "3 In–O, 1 Ga–O and 2 Zn–O"}, "formation_energy_eV": {"HSE06, relaxed": 0.9}}}, {"charge": "−2", "starting_structures": "39, of which 1 shared their charge with a band, or had no bond to hold it", "it_is": "an oxide ion", "its_anions": [{"atom": "O", "its_metals_(and_how_many_O_each_has)": "Ga at 1.82 Å (4 O), Ga at 1.97 Å (5 O), In at 2.19 Å (6 O)", "Bader_charge_e": -1.31}], "from_the_chosen_site_Å": 3.97, "film's_change": {"furthest_move": "Ga by 1.21 Å", "move_over_0.5_Å": "1 Ga, 9 O, 1 In and 3 Zn", "bonds_broken": "3 In–O, 1 Ga–O and 2 Zn–O", "bonds_made": "3 In–O, 1 Ga–O and 4 Zn–O"}, "atoms_within_3.5_Å_xyz": "O 0.00 0.00 0.00; Ga 1.63 0.64 -0.51; Ga -0.09 -1.46 1.32; In -1.97 -0.37 -0.90; O -1.95 -0.88 1.22; O 1.04 -2.55 0.25; O 2.02 -0.43 -2.00; O 2.76 0.50 0.95; O -0.97 -1.65 -2.28; In 0.97 -2.25 -1.78; O 1.83 2.24 -1.41; O 1.13 -1.23 2.75; O 1.06 2.87 1.29; O -0.29 1.26 -3.15", "its_own_atoms'_wavenumbers_cm⁻¹": [687, 411, 276], "formation_energy_eV": {"r²SCAN": -0.83, "HSE06": -0.83, "DD-PBE0": -1.84, "HISS": -1.42, "HSE06, relaxed": -0.89}, "of_which_the_images'_correction_in_r²SCAN_eV": 0.46, "to_add_for_a_free_energy_eV": {"against": "0.2 bar of O₂"}}], "between_the_charges'_forms_in_r²SCAN_Å": {"0 and −1": 0.9, "0 and −2": 2.5, "−1 and −2": 2.1}, "levels_from_the_conduction_edge_eV": {"(0/−2)": {"r²SCAN": -0.9, "HSE06": -1.0, "DD-PBE0": -1.51, "HISS": -1.31, "HSE06, relaxed": -1.04}, "(0/−1)": {"r²SCAN": -0.55, "HSE06": -0.63, "DD-PBE0": -1.17, "HISS": -1.05, "HSE06, relaxed": -0.67}, "(−1/−2)": {"r²SCAN": -1.26, "HSE06": -1.38, "DD-PBE0": -1.86, "HISS": -1.57, "HSE06, relaxed": -1.4}}, "those_levels_over_the_valence_edge_eV": {"(0/−2)": {"r²SCAN": 0.56, "HSE06": 1.59, "DD-PBE0": 2.33, "HISS": 2.17, "HSE06, relaxed": 1.61}, "(0/−1)": {"r²SCAN": 0.91, "HSE06": 1.96, "DD-PBE0": 2.67, "HISS": 2.43, "HSE06, relaxed": 1.98}, "(−1/−2)": {"r²SCAN": 0.2, "HSE06": 1.21, "DD-PBE0": 1.98, "HISS": 1.91, "HSE06, relaxed": 1.25}}, "correlation_energy_U,_the_second_electron's_level_less_the_first's_eV": {"r²SCAN": -0.71, "HSE06": -0.75, "DD-PBE0": -0.69, "HISS": -0.52, "HSE06, relaxed": -0.72}, "stablest_of_these_charges_at_the_conduction_edge,_before_any_hop": {"r²SCAN": "−2", "HSE06": "−2", "DD-PBE0": "−2", "HISS": "−2", "HSE06, relaxed": "−2"}, "those_methods_agree_on_it": true, "notes": ["At charge −2, this is the form into which it settled while its hops were searched, 0.05 eV under the first search's lowest in r²SCAN.", "At charge −1, r²SCAN's search also reached a form that is 0.22 eV lower, but isn't counted, as it traps its charge on other atoms."], "note_on_the_runs": "A run of rough relaxations has up to four, with the time of all and the steps of the longest.", "run_times": ["rough r²SCAN relaxations of a search, in our DFT code, 44 runs (168 to 169 atoms): 160 to 2,959 s each on 4 vCPUs (AMD EPYC, Intel Xeon).", "relaxations with a learned potential, and not DFT, 2 runs (169 atoms): 7 to 8 s each on one shared H100.", "r²SCAN relaxation and single point, in our DFT code, 7 runs (168 to 169 atoms): 256 to 928 s each on 8 vCPUs (AMD EPYC, Intel Xeon).", "single points in HSE06, DD-PBE0, HISS, with the search for lower states, in our DFT code, 4 runs (169 atoms): 40 to 99 s each on one H100.", "HSE06 relaxation and single point, in our DFT code, 6 runs (169 atoms): 24 to 94 s each on one H100.", "r²SCAN force constants by finite differences, in our DFT code, 4 runs (168 to 169 atoms): 240 to 1,118 s each on 8 vCPUs (AMD EPYC, Intel Xeon).", "the molecule O₂ in each method, in our DFT code (2 atoms): 46 s on one H200.", "rough r²SCAN relaxations of a search, in our DFT code (168 atoms): 48 s on 8 vCPUs (AMD EPYC).", "single points in HSE06, DD-PBE0, HISS, with the search for lower states, in our DFT code (168 atoms): 45 s on one H200.", "HSE06 relaxation and single point, in our DFT code (168 atoms): 22 s on one H200.", "single points in r²SCAN, HSE06, DD-PBE0, HISS, with the search for lower states, in our DFT code (168 atoms): 135 s on one H200.", "single points in HSE06, with the search for lower states, in our DFT code (168 atoms): 37 s on one H200."]}